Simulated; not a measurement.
{"formula": "Tm2MgSe4", "space_group": "Fd-3m", "property": "infrared spectrum", "method": {"name": "r²SCAN+rVV10, from the harmonic vibrations at Γ and the Born charges, with the response to a field in r²SCAN", "program": "our DFT code", "known_error": "In our tests of r²SCAN on 200 measured infrared and Raman lines of 41 crystals, half of the frequencies were within 1.6% and nine in ten within 7%, soft ones worst, but no intensity was compared with a measurement; none of those tests used our PAW files with 4f in the core."}, "notes": ["By symmetry, the optical modes are A1g + Eg + 3T2g, seen in Raman spectra alone; 4T1u, seen in infrared spectra alone; and 2A2u + 2Eu + T1g + 2T2u, seen in neither.", "Only a few kinds of bond are examined in naming a mode's motion, so it may also stretch others.", "The lines are at their harmonic, transverse frequencies. Stability away from Γ wasn't calculated. Intensities are areas, averaged over directions and for a mole of the formula as it's written. A relative one has the largest as 100, and is null where symmetry forbids the line. Only the main shares of the kinetic energy are given.", "The remaining notes are on the crystal's structure and ground state.", "Tm is calculated as trivalent, with its 4f electrons held in the core, so their moment and levels are left out. Its PAW file is pslibrary's, regenerated with an added f projector that was set by agreement with VASP.", "Tm's empty 4f level may really lie below the conduction band, and narrow the gap.", "The gap in r²SCAN+rVV10 is typically 20 to 30% too narrow, by our tests."], "caution": "Some of these results are doubtful; see the notes after them.", "structure": {"origin_choice": 2, "cell": {"a": 11.449}, "sites": [["Tm", "16c", 0, 0, 0], ["Mg", "8b", 0.375, 0.375, 0.375], ["Se", "32e", 0.2449, 0.2449, 0.2449]], "relaxed_in": "r²SCAN+rVV10", "starting_structure": "a calculated one from the Materials Project"}, "values": {"infrared_active_lines": 4, "strongest_line_cm-1": 133, "its_intensity_km_per_mol": 971, "total_intensity_km_per_mol": 1997, "highest_polar_longitudinal_frequency_cm-1": 293, "lines": [{"frequency_cm-1": 44, "symmetry": "T2u", "relative_intensity": null, "raman_active": false, "kinetic_energy": "Tm 68%, Se 32%"}, {"frequency_cm-1": 73, "symmetry": "Eu", "relative_intensity": null, "raman_active": false, "kinetic_energy": "Tm 80%, Se 20%"}, {"frequency_cm-1": 75, "symmetry": "T1u", "relative_intensity": 0, "raman_active": false, "kinetic_energy": "Tm 50%, Se 40%"}, {"frequency_cm-1": 125, "symmetry": "T1g", "relative_intensity": null, "raman_active": false, "kinetic_energy": "Se 100%"}, {"frequency_cm-1": 128, "symmetry": "Eg", "relative_intensity": null, "raman_active": true, "kinetic_energy": "Se 100%"}, {"frequency_cm-1": 132, "symmetry": "T2g", "relative_intensity": null, "raman_active": true, "kinetic_energy": "Se 82%, Mg 18%"}, {"frequency_cm-1": 133, "symmetry": "T1u", "relative_intensity": 100, "raman_active": false, "kinetic_energy": "Se 55%, Tm 45%"}, {"frequency_cm-1": 141, "symmetry": "T2u", "relative_intensity": null, "raman_active": false, "kinetic_energy": "Se 68%, Tm 32%"}, {"frequency_cm-1": 146, "symmetry": "A2u", "relative_intensity": null, "raman_active": false, "kinetic_energy": "Tm 78%, Se 22%"}, {"frequency_cm-1": 158, "symmetry": "Eu", "relative_intensity": null, "raman_active": false, "kinetic_energy": "Se 80%, Tm 20%"}, {"frequency_cm-1": 163, "symmetry": "T2g", "relative_intensity": null, "raman_active": true, "kinetic_energy": "Se 96%"}, {"frequency_cm-1": 184, "symmetry": "T1u", "relative_intensity": 9, "raman_active": false, "kinetic_energy": "Tm 54%, Se 41%"}, {"frequency_cm-1": 207, "symmetry": "A2u", "relative_intensity": null, "raman_active": false, "kinetic_energy": "Se 78%, Tm 22%"}, {"frequency_cm-1": 209, "symmetry": "A1g", "relative_intensity": null, "raman_active": true, "kinetic_energy": "Se 100%"}, {"frequency_cm-1": 256, "symmetry": "T1u", "relative_intensity": 96, "raman_active": false, "kinetic_energy": "Mg 82%, Se 18%", "motion": "stretches Mg–Se"}, {"frequency_cm-1": 265, "symmetry": "T2g", "relative_intensity": null, "raman_active": true, "kinetic_energy": "Mg 78%, Se 22%", "motion": "stretches Mg–Se"}]}, "ground_state": {"method": "r²SCAN+rVV10", "program": "our DFT code", "energy_above_hull_meV_per_atom": 1, "magnetic_order_without_4f_moments": "none"}, "notes_on_the_results": {"notes": ["The second strongest line, at 256 cm⁻¹, is 96% as strong as the strongest, so a small error could make them change places.", "The Born charges, as means over directions and each element's atoms, are 3.52 for Tm, 2.42 for Mg and −2.37 for Se. A line's dipole needn't follow from the mean Born charges, since their principal values run from 2.88 to 4.80 for Tm. A flat surface's strongest phonon polariton, at which the permittivity is −1, lies at 286 cm⁻¹, and most of its motion is that of lines of higher frequency than the one at 133 cm⁻¹.", "The remaining notes are on the crystal's structure and ground state.", "Learned potentials relaxed some other structures of this formula and put them higher, and DFT didn't calculate them, so one may still be lower."]}, "run_times": {"this_property": ["Our DFT code, r²SCAN+rVV10 finite-difference Γ-point phonons with their ground state (14 atoms, 4×4×4 k-mesh): 68 s on 16 vCPUs (AMD EPYC).", "Our DFT code, r²SCAN DFPT permittivity and Born charges with their ground state (14 atoms, 4×4×4 k-mesh, 6×6×6 k-mesh for the field's response in a reduced basis): 3.2 min on 16 vCPUs (AMD EPYC).", "Together these used 69 vCPU-minutes."]}}